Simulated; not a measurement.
{"formula": "Ba2ScAg3Sb4", "space_group": "P-4m2", "property": "relaxed structure and formation energy", "method": {"name": "r²SCAN+rVV10", "program": "dft", "known_error": "On compounds with a large volume per atom in our tests, it missed measured formation enthalpies by 0.06 eV per atom and volumes by 1.7% on average. Its competing phases and elements may have used any of our builds. Put on one zero, their energies agreed within 0.13 meV per atom in nine of ten, but about one magnetic run in fifty ended in another state."}, "notes": ["A learned potential took the relaxation's first steps, and DFT finished it. No distortion of lower symmetry was looked for, except any that an order of spins or orbitals brings, so the crystal may be unstable against one.", "The values with spin–orbit coupling rest on a further run, with no atom moved and the spins started along c. All the others leave it out.", "The hull is built from a list of measured and predicted phases of these elements, in the same method. Most of those were relaxed by a learned potential and then loosely by DFT, which in a few left the potential's cell as it was.", "In our tests the cohesive energies of 22 transition metals missed by 0.4 eV per atom on average, and a compound carries its elements' errors in proportion.", "The states at the Fermi level are averaged over about 0.1 eV.", "A label such as Ag1 counts that element's sites, in the structure's order.", "Our list of phases has no other structure of this formula, so none was compared."], "caution": "Some of these results are doubtful; see the notes after them.", "values": {"formation_energy_eV_per_atom": -0.702, "energy_above_hull_meV_per_atom": 94, "cohesive_energy_eV_per_atom": 3.64, "band_gap_eV": 0.0, "states_at_fermi_level_per_eV_per_atom": 0.45, "unenhanced_sommerfeld_coefficient_mJ_per_K2_per_mol_of_atoms": 1.05, "density_g_per_cm3": 6.77, "volume_Å3_per_atom": 27.71, "magnetic_order": "ferromagnetic", "kind_of_order_is_decided_in_this_method": false, "net_moment_μB_per_formula_unit": 0.45, "formation_energy_with_spin_orbit_eV_per_atom": -0.701, "band_gap_with_spin_orbit_eV": 0.0, "states_at_fermi_level_with_spin_orbit_per_eV_per_atom": 0.44, "dimensions_of_bonding": 3, "is_polar": false, "nearest_neighbours_Å": {"Ag–Sb": 2.77, "Sc–Sb": 2.91, "Ba–Sb": 3.62}, "neighbours": {"Ba": "8 Sb (4 at 3.62 and 4 at 3.79 Å), 6 Ag (4 at 3.66 and 2 at 3.97 Å) and 2 Sc at 3.97 Å", "Sc": "4 Sb at 2.91 Å, 4 Ag at 3.46 Å and 4 Ba at 3.97 Å", "Ag1": "4 Sb at 2.91 Å, 4 Sc at 3.46 Å and 4 Ba at 3.97 Å", "Ag2": "5 Sb (1 at 2.77 and 4 at 2.85 Å) and 4 Ba at 3.66 Å", "Sb1 and Sb2": "4 Ag at 2.85 Å, 4 Sb at 3.46 Å and 4 Ba at 3.62 Å [distorted cuboctahedron]", "Sb3": "3 Ag (1 at 2.77 and 2 at 2.91 Å), 2 Sc at 2.91 Å and 4 Ba at 3.79 Å"}, "lowest_mixture_of_other_formulas": [{"formula": "BaAg2Sb2", "space_group": "C2/m", "share_of_atoms": 0.5, "formation_energy_eV_per_atom": -0.583, "structure_is_from": "our own calculations"}, {"formula": "BaAgSb", "space_group": "P6_3/mmc", "share_of_atoms": 0.3, "formation_energy_eV_per_atom": -0.925, "structure_is_from": "the Materials Project"}, {"formula": "ScSb", "space_group": "Fm-3m", "share_of_atoms": 0.2, "formation_energy_eV_per_atom": -1.13, "structure_is_from": "the Materials Project"}], "energy_above_that_mixture_meV_per_atom": 94}, "structure": {"cell": {"a": 4.886, "c": 11.606}, "sites": [["Ba", "2g", 0, 0.5, 0.2699], ["Sc", "1a", 0, 0, 0], ["Ag", "1b", 0.5, 0.5, 0], ["Ag", "2g", 0, 0.5, 0.6257], ["Sb", "1c", 0.5, 0.5, 0.5], ["Sb", "1d", 0, 0, 0.5], ["Sb", "2g", 0, 0.5, 0.8646]], "relaxed_in": "r²SCAN+rVV10", "before_relaxation": {"source": "a calculated one from the Alexandria database", "space_group": "P-4m2", "cell": {"a": 4.918, "c": 11.831}, "sites": [["Ba", "2g", 0, 0.5, 0.2682], ["Sc", "1a", 0, 0, 0], ["Ag", "1b", 0.5, 0.5, 0], ["Ag", "2g", 0, 0.5, 0.6279], ["Sb", "1c", 0.5, 0.5, 0.5], ["Sb", "1d", 0, 0, 0.5], ["Sb", "2g", 0, 0.5, 0.8656]]}}, "notes_on_the_results": {"notes": ["The formation energy is relative to bcc Ba, hcp Sc (ferromagnetic in r²SCAN+rVV10, unlike the real metal; the moments lower that metal by about 40 meV per Sc atom), fcc Ag and rhombohedral Sb.", "The magnetic order is undecided, since the lowest states are too close to rank with confidence. DFT often gives a metal weak moments that the real one lacks, so this one's may not be real."]}, "run_times": {"relaxation_and_ground_state": ["The learned potential PET-MAD, first guess at the structure, which DFT may not use (10 atoms): 10 s on 4 vCPUs (AMD EPYC).", "r²SCAN+rVV10 single point, 6 runs (10 atoms): from 12 s (147 k-points, light settings) to 21 s (150 k-points, spin-polarised, light settings) on 4 vCPUs (AMD EPYC), summing to 1.8 min.", "r²SCAN+rVV10 single point, 8 runs (spin-polarised): from 15 s (20 atoms, 64 k-points, light settings) to 59 s (20 atoms, 196 k-points) on 16 vCPUs, summing to 4.7 min.", "r²SCAN+rVV10 relaxation (10 atoms, 128 k-points, spin-polarised, 6 steps): 23 s on 16 vCPUs (AMD EPYC).", "r²SCAN+rVV10 single point with band energies (10 atoms, 392 k-points, bands at 102 k-points, spin-polarised): 33 s on 16 vCPUs (AMD EPYC).", "r²SCAN+rVV10 single point with density of states (10 atoms, 72 k-points, 576-point k-mesh for the density of states, spin-polarised): 18 s on 16 vCPUs (AMD EPYC).", "r²SCAN+rVV10+SOC single point with density of states (10 atoms, 72 k-points, 576-point k-mesh for the density of states): 50 s on 16 vCPUs (AMD EPYC).", "Together these used 1.9 vCPU-hours."]}}